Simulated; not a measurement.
{"formula": "LaScIn2", "space_group": "P4/mmm", "property": "electric field gradients and quadrupole couplings", "method": {"name": "r²SCAN", "program": "dft", "known_error": "These runs use the DFT code's usual PAW data, as the ground state did."}, "notes": ["The gradients are for atoms at rest. Vzz is the tensor's principal value of largest size. A coupling is the size of eQVzz/h, for the isotope's tabulated quadrupole moment Q (Stone, IAEA, INDC(NDS)-0833, 2021).", "Spin–orbit coupling is left out, which can move the gradients at and beside In. In our tests it moved some heavy elements' by next to nothing, and Bi's in Bi₂Se₃ by over half.", "The gradients are those of the magnetic state, whose order, uneven filling of the orbitals or slight distortion can give a site a gradient or an asymmetry that the structure's symmetry forbids. Where it makes a site's atoms differ, the largest is given. An NQR line leaves out the hyperfine field of that order, which would split it."], "caution": "Some of these results are doubtful; see the notes after them.", "structure": {"cell": {"a": 3.716, "c": 7.657}, "sites": [["La", "1a", 0, 0, 0], ["Sc", "1b", 0, 0, 0.5], ["In", "2h", 0.5, 0.5, 0.2873]], "relaxed_in": "r²SCAN", "starting_structure": "a calculated one from the Alexandria database"}, "values": {"sites": {"La": {"Vzz_1e21_V_per_m2": -7.23, "asymmetry": 0.0, "isotope": "139La", "quadrupole_coupling_size_MHz": 36.0, "highest_NQR_line_MHz": 7.72}, "Sc": {"Vzz_1e21_V_per_m2": 0.83, "asymmetry": 0.0, "isotope": "45Sc", "quadrupole_coupling_size_MHz": 4.39, "highest_NQR_line_MHz": 0.941}, "In": {"Vzz_1e21_V_per_m2": -1.83, "asymmetry": 0.0, "Vzz_axis": "along c (towards a neighbouring In)", "isotope": "115In", "quadrupole_coupling_size_MHz": 34.1, "highest_NQR_line_MHz": 5.68}}}, "ground_state": {"method": "r²SCAN", "program": "dft", "energy_above_hull_meV_per_atom": 29, "magnetic_order": "ferromagnetic", "kind_of_order_is_decided_in_this_method": false}, "notes_on_the_results": {"notes": ["By Löwdin's projections in the DFT code, In's p orbital along the axis of Vzz holds 0.78 electrons, and the two across it 0.78 each on average. These counts move charge from anions to cations, so they compare only between sites with like neighbours, and to about 0.03 electron. In our tests an imbalance of under 0.2 electron followed the gradient poorly.", "At La and Sc, a coarser mesh of k-points may change the gradient by up to a quarter, or by 0.04 × 10²¹ V/m² where it is small.", "The remaining notes are on the crystal's structure and ground state.", "The magnetic order is undecided, since the lowest states are too close to rank with confidence. DFT often gives a metal weak moments that the real one lacks, so this one's may not be real."]}, "run_times": {"this_property": ["r²SCAN single point with electric field gradients (4 atoms, 9,702 k-points, spin-polarised): 1.7 min on 16 vCPUs (Intel Xeon).", "r²SCAN single point with electric field gradients on a coarser k-mesh as a check (4 atoms, 3,584 k-points, spin-polarised): 3.6 min on 4 vCPUs (Intel Xeon).", "r²SCAN single point, 2 runs (4 atoms, 1,944 k-points, spin-polarised): 94 to 99 s each on 4 vCPUs (AMD EPYC).", "Together these used 54 vCPU-minutes."]}}